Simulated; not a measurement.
{"series": "Permittivity and gap: perovskite SrTiO₃ with 1 M for Sr and 1 Li for Sr in 8 formula units, in the lowest arrangement found, stress-free", "what_changes": "M", "about": "These values are gathered from the members' own records, and the series may have further members that aren't given here. A pair of members is compared in the methods that have both. The methods disagree on it if two put it in opposite orders, each by more than any stated margin, and it's otherwise too close to tell if one is within that margin. Signs are counted likewise. A percentage is null where the mean size is within the margin. Agreement between methods doesn't show that they're right.", "quantities": [{"quantity": "1000 over the mean static permittivity", "methods_and_checks": ["DFT in VASP at 0 K, in small ordered cells, from structures that the learned potential PET-MAD proposed. Each functional has its own relaxations. A ferroelectric cell's permittivity is that of one frozen domain. So a dopant or strain that makes it more polar can lower it here, and yet raise it at room temperature, by bringing the Curie point nearer. No such permittivity has a check against measurements. Of the checks against measurements that bear on such cells, r²SCAN+rVV10 passed 2 and missed 3, as the members' records say. It missed the check of changes with doping and alloying. A doped cell is one arrangement in one shape of cell, either of which can decide the sign of a change. Undoped SrTiO₃ is slightly ferroelectric here in r²SCAN+rVV10 and PBEsol, but not in the LDA, so a change that undoes this can raise its permittivity. The real crystal isn't polar even when cold, because of its ions' quantum motion, which is left out here."], "members": [{"member": "Bi", "note": "By formal charges, its ions' shifts give a polarisation in µC/cm² of 36.8 in r²SCAN+rVV10, 38.9 in PBEsol and 33.1 in the LDA. In the LDA a direction is too flat to resolve, so the value may be as low as 0. Its own record lists a doubt.", "r²SCAN+rVV10": 13.3, "PBEsol": 12.7, "LDA": 4.7}, {"member": "La", "note": "By formal charges, its ions' shifts give a polarisation in µC/cm² of 22.7 in r²SCAN+rVV10, 23.8 in PBEsol and 21 in the LDA. Its own record lists a doubt.", "r²SCAN+rVV10": 10.7, "PBEsol": 9.9, "LDA": 11.3}], "agreement": {"margin": 0.3, "all methods": {"on_each_member's_sign": {"agree": 2, "disagree": 0}, "on_each_pair's_order": {"agree": 0, "disagree": 1}}, "PBEsol against r²SCAN+rVV10": {"on_each_member's_sign": {"agree": 2, "disagree": 0}, "on_each_pair's_order": {"agree": 1, "disagree": 0}, "mean_difference": -0.7, "mean_absolute_difference_as_percent_of_the_mean_size": 5.8, "mean_absolute_difference_in_changes_between_members_as_percent_of_their_mean_size": 7.7}, "LDA against r²SCAN+rVV10": {"on_each_member's_sign": {"agree": 2, "disagree": 0}, "on_each_pair's_order": {"agree": 0, "disagree": 1}, "mean_difference": -4.0, "mean_absolute_difference_as_percent_of_the_mean_size": 38.3, "mean_absolute_difference_in_changes_between_members_as_percent_of_their_mean_size": 353.8}}}, {"quantity": "the permittivity between fields of ±1 MV/cm along the most polarisable axis", "methods_and_checks": ["DFT in VASP at 0 K, in small ordered cells, from structures that the learned potential PET-MAD proposed. Each functional has its own relaxations. Of the checks against measurements that bear on such cells, r²SCAN+rVV10 passed none and missed 1, as the members' records say. A doped cell is one arrangement in one shape of cell, either of which can decide the sign of a change."], "members": [{"member": "Bi", "note": "Its own record lists a doubt.", "r²SCAN+rVV10": 91.2, "PBEsol": 97.9, "LDA": 115.0}, {"member": "La", "note": "Its own record lists a doubt.", "r²SCAN+rVV10": 124.0, "PBEsol": 137.0, "LDA": 114.0}], "agreement": {"margin": 3.4, "all methods": {"on_each_member's_sign": {"agree": 2, "disagree": 0}, "on_each_pair's_order": {"agree": 0, "disagree": 0, "too_close_to_tell": 1}}, "PBEsol against r²SCAN+rVV10": {"on_each_member's_sign": {"agree": 2, "disagree": 0}, "on_each_pair's_order": {"agree": 1, "disagree": 0}, "mean_difference": 9.85, "mean_absolute_difference_as_percent_of_the_mean_size": 9.2, "mean_absolute_difference_in_changes_between_members_as_percent_of_their_mean_size": 19.2}, "LDA against r²SCAN+rVV10": {"on_each_member's_sign": {"agree": 2, "disagree": 0}, "on_each_pair's_order": {"agree": 0, "disagree": 0, "too_close_to_tell": 1}, "mean_difference": 6.9, "mean_absolute_difference_as_percent_of_the_mean_size": 15.7, "mean_absolute_difference_in_changes_between_members_as_percent_of_their_mean_size": 103.0}}}, {"quantity": "the gap, in eV", "methods_and_checks": ["DFT in VASP at 0 K, in small ordered cells, from structures that the learned potential PET-MAD proposed. Each functional has its own relaxations, but for the hybrids and any G₀W₀, which are on the r²SCAN+rVV10 structures. Of the checks against measurements that bear on such cells, HSE06 passed 1 and missed none, as the members' records say. A doped cell is one arrangement in one shape of cell, either of which can decide the sign of a change."], "members": [{"member": "Bi", "note": "Its own record lists a doubt.", "r²SCAN+rVV10": 2.45, "PBEsol": 2.05, "LDA": 2.07, "HSE06": 3.6, "dielectric-dependent hybrid": 3.6}, {"member": "La", "note": "Its own record lists a doubt.", "r²SCAN+rVV10": 2.58, "PBEsol": 2.2, "LDA": 2.17, "HSE06": 3.73, "dielectric-dependent hybrid": 3.71}], "agreement": {"margin": 0.02, "all methods": {"on_each_member's_sign": {"agree": 2, "disagree": 0}, "on_each_pair's_order": {"agree": 1, "disagree": 0}}, "PBEsol against r²SCAN+rVV10": {"on_each_member's_sign": {"agree": 2, "disagree": 0}, "on_each_pair's_order": {"agree": 1, "disagree": 0}, "mean_difference": -0.39, "mean_absolute_difference_as_percent_of_the_mean_size": 15.5, "mean_absolute_difference_in_changes_between_members_as_percent_of_their_mean_size": 15.4}, "LDA against r²SCAN+rVV10": {"on_each_member's_sign": {"agree": 2, "disagree": 0}, "on_each_pair's_order": {"agree": 1, "disagree": 0}, "mean_difference": -0.395, "mean_absolute_difference_as_percent_of_the_mean_size": 15.7, "mean_absolute_difference_in_changes_between_members_as_percent_of_their_mean_size": 23.1}, "HSE06 against r²SCAN+rVV10": {"on_each_member's_sign": {"agree": 2, "disagree": 0}, "on_each_pair's_order": {"agree": 1, "disagree": 0}, "mean_difference": 1.15, "mean_absolute_difference_as_percent_of_the_mean_size": 45.7, "mean_absolute_difference_in_changes_between_members_as_percent_of_their_mean_size": 0.0}, "dielectric-dependent hybrid against r²SCAN+rVV10": {"on_each_member's_sign": {"agree": 2, "disagree": 0}, "on_each_pair's_order": {"agree": 1, "disagree": 0}, "mean_difference": 1.14, "mean_absolute_difference_as_percent_of_the_mean_size": 45.3, "mean_absolute_difference_in_changes_between_members_as_percent_of_their_mean_size": 15.4}}}]}